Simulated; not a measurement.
{"formula": "K4ZnBi2", "space_group": "C222_1", "property": "dielectric response", "method": {"name": "r²SCAN perturbation theory for the field, and r²SCAN+rVV10 finite displacements for the vibrations, at 0 K", "program": "dft", "known_error": "In our tests against measurements, in r²SCAN, electronic permittivities of main-group and closed-shell compounds were typically 4% too high (65 crystals)."}, "notes": ["In our tests on crystals that have gaps under 1.5 eV and no Pb or Bi, the electronic permittivity was up to 40% off.", "The indices and the reflectance, at normal incidence, hold well below the gap and above the vibrations, and the polarisability is by Clausius and Mossotti's relation. A single permittivity is a mean over directions, and the single index and the reflectance follow from the mean electronic permittivity. The principal indices are listed lowest first, and the birefringence is their spread.", "Tensors have x along a and y in the plane of a and b, and a Born tensor is that of the atom at its site's listed position, with a row for each direction of the field. An element's sites are numbered in the structure's order.", "The listed frequencies are harmonic, at Γ and transverse, with each degenerate set given once. Stability away from Γ wasn't calculated.", "The remaining notes are on the crystal's structure and ground state.", "The ground state's two gaps alone don't show whether spin–orbit coupling has inverted the bands.", "Without spin–orbit coupling, the gap in r²SCAN+rVV10 of a compound of Pb, Bi or Po can be far wider than the real one, as it is in PbTe and Bi₂Te₃.", "With spin–orbit coupling a gap in r²SCAN+rVV10 is usually too narrow, unless the bands are inverted, so it needn't be nearer the real one than the gap without."], "caution": "Some of these results are doubtful; see the notes after them.", "values": {"static_permittivity": null, "electronic_permittivity": 6.43, "ionic_permittivity": null, "refractive_index": 2.54, "principal_refractive_indices": [2.293, 2.347, 2.922], "birefringence": 0.629, "reflectance_below_the_gap": 0.189, "electronic_polarisability_Å3_per_formula_unit": 42.9, "static_permittivity_tensor": null, "electronic_permittivity_tensor": [[5.51, 0, 0], [0, 5.26, 0], [0, 0, 8.54]], "born_charges_e": [{"site": "K1", "mean": 1.25, "tensor": [[1.24, 0, 0], [0, 1.23, 0.02], [0, 0.04, 1.28]]}, {"site": "K2", "mean": 0.98, "tensor": [[1.13, 0, 0.14], [0, 1.13, 0], [-0.1, 0, 0.69]]}, {"site": "K3", "mean": 0.95, "tensor": [[0.82, -0.04, -0.14], [-0.04, 0.81, 0.02], [-0.02, 0, 1.2]]}, {"site": "Zn", "mean": 0.32, "tensor": [[-0.6, 0, -0.63], [0, -0.76, 0], [-0.9, 0, 2.31]]}, {"site": "Bi", "mean": -2.22, "tensor": [[-1.71, -0.01, 0.1], [-0.03, -1.61, 0.01], [0.38, -0.04, -3.34]]}], "infrared_active_frequencies_cm-1": [7, 24, 26, 28, 34, 35, 48, 58, 61, 67, 73, 76, 79, 81, 86, 88, 89, 97, 100, 104, 106, 115, 119, 119, 121, 132, 132, 132, 254, 261], "permittivity_that_each_adds": null, "other_optical_frequencies_cm-1": [18, 26, 60, 72, 78, 100, 109, 119, 133], "highest_polar_longitudinal_frequency_cm-1": 261}, "structure": {"cell": {"a": 6.237, "b": 10.455, "c": 17.098}, "sites": [["K", "4a", 0.1148, 0, 0], ["K", "4b", 0, -0.0011, 0.25], ["K", "8c", 0.1035, 0.3352, 0.8954], ["Zn", "4b", 0, 0.3353, 0.25], ["Bi", "8c", 0.1127, 0.326, 0.107]], "relaxed_in": "r²SCAN+rVV10", "starting_structure": "a measured one from the Crystallography Open Database"}, "ground_state": {"method": "r²SCAN+rVV10", "program": "dft", "energy_above_hull_meV_per_atom": 0, "magnetic_order": "none"}, "notes_on_the_results": {"notes": ["The least direct gap is only 0.89 eV in r²SCAN+rVV10, whose gaps are usually too narrow, and spin–orbit coupling is left out, so the electronic permittivity and the figures that follow from it may be far off.", "The static permittivity is too unsure to count as a result. A polar vibration, at 7 cm⁻¹, is too near zero to tell whether the crystal would distort, since for such a vibration a real frequency under 20 cm⁻¹ can't be told from an imaginary one. As calculated, the static permittivity would be 9.30 along a, 8.30 along b and 25.9 along c, with a mean of 14.5. The polar vibrations' mean frequency, weighted by what each adds and taken over inverse squares, is only roughly 15 cm⁻¹.", "The lowest optical vibration's kinetic energy is 80% Bi and 20% K, and the highest one's 84% Zn and 15% Bi.", "The stiffness against its softest strain is too small, or too uncertain, to tell whether the structure is mechanically stable.", "Spin–orbit coupling may invert the bands, and these values, which leave it out, could then be far off."]}, "run_times": {"this_property": ["r²SCAN+rVV10 finite-difference Γ-point phonons with their ground state, 2 runs (14 atoms): 4.1 min (42 k-points) and 9.6 min (192 k-points) on 16 vCPUs (Intel Xeon).", "r²SCAN DFPT permittivity and Born charges with their ground state (14 atoms, 42 k-points, 168-point k-mesh for the density and further k-points of its own for the field's response): 2.1 min on 16 vCPUs (AMD EPYC).", "Together these used 4.2 vCPU-hours."]}}